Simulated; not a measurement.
{"formula": "NaEuP3O9", "space_group": "P-1", "property": "Bader charges", "method": {"name": "r²SCAN, with Bader's analysis of the density", "program": "our DFT code", "known_error": "In our tests on over 100 crystals, our DFT code's and VASP's mean charges of an element differed by 0.01 e in the median, and by about 0.3 e at most, in perchlorates, where our DFT code's match a calculation with all the electrons."}, "notes": ["Sites are numbered by element in the order of the structure's list, and are given only where an element's atoms differ by 0.05 e or more.", "A Bader charge is not an oxidation state: in a salt it's usually smaller, and in an alloy it also counts how the atoms share the space.", "Our own script averages the atoms' charges, and gives any maximum of the density on a bond between two like atoms of a non-metal or metalloid to those atoms.", "The remaining notes are on the crystal's structure and ground state.", "r²SCAN can make the volume of a compound of divalent Eu 5% too small.", "r²SCAN puts europium's filled 4f states too high, so the real gap may be much wider than r²SCAN's.", "r²SCAN can choose the wrong magnetic order, or give one to a crystal that really has none."], "caution": "The crystal's structure or ground state is in some doubt; see the notes after the results.", "structure": {"cell": {"a": 6.823, "b": 7.146, "c": 7.731, "alpha": 83.93, "beta": 80.53, "gamma": 83.03}, "sites": [["Na", "2i", 0.0349, 0.1289, 0.1556], ["Eu", "2i", 0.4891, 0.7691, 0.8589], ["P", "2i", 0.1039, 0.6182, 0.2237], ["P", "2i", 0.2986, 0.8354, 0.4447], ["P", "2i", 0.3333, 0.2888, 0.7708], ["O", "2i", 0.1306, 0.3548, 0.6985], ["O", "2i", 0.1474, 0.7645, 0.0731], ["O", "2i", 0.1623, 0.4146, 0.1998], ["O", "2i", 0.1908, 0.6675, 0.392], ["O", "2i", 0.247, 0.8432, 0.6383], ["O", "2i", 0.2706, 0.009, 0.3234], ["O", "2i", 0.3178, 0.1147, 0.8978], ["O", "2i", 0.4155, 0.444, 0.8419], ["O", "2i", 0.4672, 0.2445, 0.5863]], "relaxed_in": "r²SCAN", "starting_structure": "a guess, made by putting other elements into another crystal's structure, and relaxing or resizing it with learned potentials"}, "values": {"mean_charges_e": {"Na": 0.9, "Eu": 1.69, "P": 3.87, "O": -1.58}, "charges_of_unlike_sites_e": {"O1": -1.61, "O2": -1.57, "O3": -1.55, "O4": -1.61, "O5": -1.56, "O6": -1.57, "O7": -1.57, "O8": -1.56, "O9": -1.61}, "mean_basin_volumes_Å3": {"Na": 8.5, "Eu": 18.2, "P": 2.9, "O": 16.5}}, "ground_state": {"method": "r²SCAN", "program": "our DFT code", "energy_above_hull_meV_per_atom": 15, "magnetic_order": "ferromagnetic", "kind_of_order_is_decided_in_this_method": false}, "notes_on_the_results": {"notes": ["The remaining notes are on the crystal's structure and ground state.", "Going by its formulas, the lowest mixture of competing phases holds more trivalent Eu than the crystal does. r²SCAN binds that ion too weakly, and so puts the crystal too low against that mixture.", "The magnetic order is undecided, since the lowest states are too close to rank with confidence.", "The gap depends on the order: in r²SCAN and on the same k-points, another state, with opposed spins and no net moment, has a gap that is 0.08 eV wider."]}, "run_times": {"this_property": ["Our DFT code, r²SCAN single point with Bader charges (28 atoms, 120 k-points, spin-polarised): 45 s on 16 vCPUs (AMD EPYC)."]}}